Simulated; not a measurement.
{"formula": "RbPuBr3", "space_group": "Pnma", "property": "magnetic ordering temperature, exchange couplings and magnons", "method": {"name": "r²SCAN+U (U = 1 eV on Pu) fit to collinear orders' energies, with a classical Monte Carlo", "program": "The DFT code and UppASD 6.0.2", "known_error": "Our tests had too few crystals with such spins to give its error."}, "notes": ["These values belong to the calculated collinear order, which may well not be the real one, and another order would have others.", "The couplings are from the energies of collinear orders, with the relaxed crystal held. 12 runs were made, in cells of up to 40 atoms. The k-meshes have 12 to 24 points.", "The Curie–Weiss temperature is much rougher than an ordering temperature, and can have the wrong sign where couplings compete.", "With the same couplings, quantum spins S would have mean-field and Curie–Weiss temperatures (S + 1)/S times as large as these classical ones.", "With a U the couplings and magnons may still be too strong. Classical spins order too low, which can hide that in the temperature.", "The remaining notes are on the crystal's structure and ground state.", "In our tests, r²SCAN+U put plutonium's dihalides, Pu₂Cl₅ and Pu₂Br₅ 40 to 110 meV per atom below mixtures of the metal and the trihalide. That is doubtful, since a study of the phase diagram of Pu and PuCl₃ found no lower chloride (Los Alamos report LADC-5728).", "The ground state's two gaps alone don't show whether spin–orbit coupling has inverted the bands.", "With spin–orbit coupling a gap in r²SCAN+U is usually too narrow, unless the bands are inverted, so it needn't be nearer the real one than the gap without.", "r²SCAN+U can choose the wrong magnetic order, or give one to a crystal that really has none."], "caution": "Some of these results are doubtful; see the notes after them.", "values": {"curie_temperature_K": null}, "structure": {"cell": {"a": 8.214, "b": 4.67, "c": 18.439}, "sites": [["Rb", "4c", 0.1329, 0.25, 0.198], ["Pu", "4c", 0.2621, 0.25, 0.957], ["Br", "4c", 0.1753, 0.25, 0.7983], ["Br", "4c", 0.3691, 0.25, 0.5517], ["Br", "4c", 0.5112, 0.25, 0.0894]], "relaxed_in": "r²SCAN+U (U = 1 eV on Pu)", "starting_structure": "a calculated one from the Alexandria database"}, "ground_state": {"method": "r²SCAN+U", "program": "dft", "energy_above_hull_meV_per_atom": 0, "magnetic_order": "ferromagnetic", "kind_of_order_is_decided_in_this_method": false}, "notes_on_the_results": {"notes": ["Because of the f moments of Pu, none of the figures below is given as a value.", "They are fitted to E = −Σ J e·e over pairs of unit vectors, so a positive J favours parallel spins. There are 5 couplings, out to 8.7 Å, which take in those of longer bonds. Of the couplings, 1 is too small to tell from none, and taken as none. The fit has no separate term for 2 bonds within that reach, the shortest at 8.18 Å, so their couplings are either missing or taken in by others. The model lacks a coupling between spins two steps apart along a row of neighbours, at 9.3 Å, which no order in a merely doubled cell can show. The fit misses the energies by 0.09 meV per spin, where those energies span 11 meV per spin. The spins are Pu 6.0 μB, by the orders' net moments. Spin–orbit coupling is left out, and the functional describes the f moments of Pu badly, so what follows may be far from the truth.", "The chief couplings in meV, each with the first atom's number of such neighbours: Pu–Pu +3.62 (2 at 4.67 Å), +2.09 (2 at 4.82 Å), +1.50 (2 at 5.15 Å), +0.11 (2 at 8.21 Å).", "All of one atom's couplings add up to: Pu +14.6 meV.", "In the model this order is stable against every small turn, so no spiral, canting or other order lies lower. But the coupling that the model lacks, two steps along a row, can turn such an order into a spiral, and usually lowers the ordering temperature. So a spiral isn't ruled out for the crystal.", "In a classical Monte Carlo (UppASD) it orders at 26 K, against 57 K in mean field. In one direction its order has next to no stiffness, since its layers or chains are hardly coupled or since couplings cancel, and a lone layer or chain of such spins never quite orders. So the Monte Carlo's figure is only an estimate: the temperature at which the order spreads across the finite sample that was simulated, or across one of its layers. Whether and where the real crystal orders would depend on its anisotropy and on quantum fluctuations, which are left out. The Curie–Weiss temperature is +57 K for these classical spins.", "Magnons, by UppASD's linear spin-wave theory without anisotropy: their band is 7.5 meV wide, and some spins twist almost freely, at least in one direction, so no stiffness is given for the long waves.", "The remaining notes are on the crystal's structure and ground state.", "The crystal's relaxation moved far from the starting structure.", "The lowest calculated mixture of competing phases rests on the fitted energy of Pu, with which that metal's compounds can be off by 1 eV for each of its atoms. Alloys and other metal-rich compounds of Pu are left out in r²SCAN+U, and one of them might lower the mixture.", "The ground state's moments on plutonium are the spins alone, without the orbital moments that spin–orbit coupling brings. The real moments on plutonium, and their order, may be quite different, or they may vanish.", "The magnetic order is undecided, since the lowest states are too close to rank with confidence.", "The gap depends on the order: in r²SCAN+U and on the same k-points, another state, with opposed spins and no net moment, has a gap that is 0.09 eV wider."]}, "run_times": {"this_property": ["r²SCAN+U single point, 3 runs (20 atoms, 24 k-points, spin-polarised): 2.0 to 5.2 min each on 4 vCPUs (Intel Xeon), summing to 11 min.", "r²SCAN+U single point, 9 runs (spin-polarised): from 47 s (20 atoms, 24 k-points) to 4.4 min (40 atoms, 12 k-points) on 16 vCPUs (Intel Xeon), summing to 23 min.", "UppASD, classical Heisenberg Monte Carlo temperature scan with the model's ground state and spin waves (4 spins and 16 couplings per cell, supercells of some thousands of spins): 31 s on 16 vCPUs (AMD EPYC).", "Together these used 6.9 vCPU-hours."]}}